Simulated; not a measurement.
{"formula": "FeGeF6", "space_group": "P-1", "property": "electric field gradients and quadrupole couplings", "method": {"name": "r²SCAN+U (U = 2.5 eV on Fe)", "program": "dft", "known_error": "In our tests on 74 crystals, none a known magnet or with a U, 83 quadrupole couplings lay typically 10% from the measured ones, but small ones can be far off, and in four salts with nearly degenerate d orbitals Fe's Mössbauer splittings were mostly 1.6 to 3 times too large."}, "notes": ["The gradients are for atoms at rest. Vzz is the tensor's principal value of largest size. A coupling is the size of eQVzz/h, for the isotope's tabulated quadrupole moment Q (Stone, IAEA, INDC(NDS)-0833, 2021). A site's number counts its element's sites in the structure's order.", "The gradients are those of the magnetic state, whose order, uneven filling of the orbitals or slight distortion can give a site a gradient or an asymmetry that the structure's symmetry forbids. Where it makes a site's atoms differ, the largest is given. An NQR line leaves out the hyperfine field of that order, which would split it.", "The remaining notes are on the crystal's structure and ground state.", "In our tests on five chlorides and bromides, the gap in r²SCAN with a U was up to 1.5 eV too narrow. We have tested no fluoride, whose gap may be several eV too narrow.", "r²SCAN+U can choose the wrong magnetic order, or give one to a crystal that really has none."], "caution": "The crystal's structure or ground state is in some doubt; see the notes after the results.", "structure": {"cell": {"a": 4.952, "b": 4.975, "c": 5.347, "alpha": 62.94, "beta": 62.58, "gamma": 61.02}, "sites": [["Fe", "1a", 0, 0, 0], ["Ge", "1h", 0.5, 0.5, 0.5], ["F", "2i", 0.1418, 0.391, 0.7349], ["F", "2i", 0.267, 0.852, 0.276], ["F", "2i", 0.4024, 0.7268, 0.731]], "relaxed_in": "r²SCAN+U (U = 2.5 eV on Fe)", "starting_structure": "a calculated one from the Alexandria database"}, "values": {"sites": {"Fe": {"Vzz_1e21_V_per_m2": 20.5, "asymmetry": 0.07}, "Ge": {"Vzz_1e21_V_per_m2": 1.63, "asymmetry": 0.68, "Vzz_axis": "towards a neighbouring F", "isotope": "73Ge", "quadrupole_coupling_size_MHz": 7.73, "highest_NQR_line_MHz": 1.24}, "F1": {"Vzz_1e21_V_per_m2": 15.3, "asymmetry": 0.18}, "F2": {"Vzz_1e21_V_per_m2": 15.7, "asymmetry": 0.18}, "F3": {"Vzz_1e21_V_per_m2": 15.6, "asymmetry": 0.14}}}, "ground_state": {"method": "r²SCAN+U", "program": "dft", "energy_above_hull_meV_per_atom": 0, "magnetic_order": "antiferromagnetic"}, "notes_on_the_results": {"notes": ["By Löwdin's projections, Ge's p orbital along the axis of Vzz holds 0.45 electrons, and the two across it 0.45 each on average. These counts move charge from anions to cations, so they compare only between sites with like neighbours, and to about 0.03 electron. In our tests an imbalance of under 0.2 electron followed the gradient poorly.", "The remaining notes are on the crystal's structure and ground state.", "The electrons with a U may settle in several states, and this is the lowest that a search found in this cell."]}, "run_times": {"this_property": ["r²SCAN+U single point with electric field gradients (16 atoms, 224 k-points, spin-polarised): 27 s on 16 vCPUs (AMD EPYC).", "r²SCAN+U single point (16 atoms, 224 k-points, spin-polarised): 26 s on 16 vCPUs (AMD EPYC).", "Together these used 14 vCPU-minutes."]}}